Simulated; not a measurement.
{"formula": "Ag2CuFeF7", "space_group": "C2/c", "property": "surface energy and band edges", "of": {"face": "(1 1 -1)", "terminations": ["2 F, with Ag2Fe (out of Ag3Fe) at 1.16 Å and F at 2.12 Å beneath it as cut", "Ag (out of Ag3Fe), with F at 0.96 Å and F at 1.41 Å beneath it as cut"]}, "method": {"name": "r²SCAN+U (U = 2.5 eV on Fe) on a slab", "program": "dft", "known_error": "Magnets with a gap are untested, and on ten faces of other crystals ionisation energies were on average 0.8 eV too low in r²SCAN and 0.4 eV off in HSE06, and up to 1.7 and 1.1 too low. No slab in those tests had a U."}, "notes": ["The slab was started in the crystal's magnetic order, and no other was tried at the face.", "The band edges are the crystal's own, and leave out the face's states in the gap, which either side may hold.", "The moments are sizes, for each element's outermost atoms, however deep those lie. Each is within a sphere whose radius is about 0.4 of its atom's shortest bond, so a change in that bond at the face changes the value by that alone.", "The cut isn't flat, but goes round some atoms.", "The cut breaks 14.5 Ag–F (2.31 to 2.66 Å), 3.6 Cu–F (1.96 to 2.25 Å) and 1.8 Fe–F (1.96 Å) bonds per nm², for the two new faces together.", "The slab's two sides differ, so its energy and stress are their means, and any pair of numbers is in the order of the terminations.", "With a U, the d or f electrons at a face may have several states, and no other was sought.", "The slab is bare and stoichiometric. A learned potential (PET-OMat) chose its cut and starting positions, from which r²SCAN+U relaxed it, with its middle held. A reconstruction may have been missed.", "The remaining notes are on the crystal's structure and ground state.", "r²SCAN+U can choose the wrong magnetic order, or give one to a crystal that really has none."], "caution": "Some of these results are doubtful; see the notes after them.", "structure": {"cell": {"a": 12.566, "b": 7.474, "c": 7.552, "beta": 124.05}, "sites": [["Ag", "4a", 0, 0, 0], ["Ag", "4c", 0.25, 0.25, 0], ["Cu", "4d", 0.25, 0.25, 0.5], ["Fe", "4b", 0, 0.5, 0], ["F", "4e", 0, 0.5697, 0.25], ["F", "8f", 0.1156, 0.3073, 0.149], ["F", "8f", 0.1419, 0.3364, 0.5943], ["F", "8f", 0.1577, 0.0316, 0.4231]], "relaxed_in": "r²SCAN+U (U = 2.5 eV on Fe)", "starting_structure": "a guess, made by putting other elements into another crystal's structure, and relaxing or resizing it with learned potentials", "slab": {"atoms": 66, "thickness_A": 15.9, "surface_cell": {"a": 7.31, "b": 7.57, "gamma": 91.1}}}, "values": {"mean_surface_energy_J_per_m2": 0.56, "ionisation_energy_eV": [6.46, 6.59], "electron_affinity_eV": [5.09, 5.23], "empty_surface_states_below_conduction_bottom_eV": 0.27, "mean_tensile_surface_stress_averaged_over_directions_N_per_m": 0.6, "outer_atoms_move_out_from_slab_middle_A": [{"F": {"least": -0.33, "greatest": 0.14}}, {"Ag": -0.94}], "moment_within_spheres_of_topmost_atoms_μB": [{"Fe": 3.91, "Cu": 0.74}, {"Fe": 3.91, "Cu": 0.74}], "their_moment_within_spheres_in_the_crystal_μB": [{"Fe": 4.03, "Cu": 0.75}, {"Fe": 4.03, "Cu": 0.75}]}, "ground_state": {"method": "r²SCAN+U", "program": "dft", "energy_above_hull_meV_per_atom": 7, "magnetic_order": "antiferromagnetic"}, "notes_on_the_results": {"notes": ["Those differ slightly, which adds to the error of any difference between the runs, and can by itself fail a check.", "Relaxing moves F atoms by up to 1.7 Å, so the values are of a face that has rearranged, and may no longer end as it was cut.", "A calculation of the band edges in HSE06 failed, since the slab's spins changed in one of its runs.", "Another cut of this face gives 0.6 J/m², as the mean of its two sides.", "The remaining notes are on the crystal's structure and ground state.", "The crystal's relaxation began in space group Imma with 22 atoms in the primitive cell, and didn't keep that symmetry.", "The crystal has moments on Cu, which has no U, and in our tests on such compounds the gap in r²SCAN+U was typically a third of HSE06's."]}, "run_times": {"this_property": ["The learned potential PET-OMat, first guess at the structure, which DFT may not use (22 atoms): 13 s on 4 vCPUs (AMD EPYC).", "The learned potential PET-OMat, screening and relaxations of candidate slabs, 4 runs (at most 96 atoms): from 2.6 min (1 face) to 10 min (12 faces) on 16 vCPUs, summing to 19 min.", "r²SCAN+U single point, 34 runs (spin-polarised): from 8 s (22 atoms, 36 k-points) to 21 min (66 atoms, 64 k-points, cell with vacuum) on 16 vCPUs, summing to 2.6 h.", "r²SCAN+U relaxation in a fixed cell, 8 runs (spin-polarised, cell with vacuum): from 66 s (44 atoms, 9 k-points, 8 steps) to 22 min (132 atoms, 8 k-points, 9 steps) on 16 vCPUs, summing to 54 min.", "r²SCAN+U single point with band energies, 5 runs (spin-polarised): from 16 s (22 atoms, 3×3×3 k-mesh, bands at 1 k-point) to 40 min (132 atoms, 12 k-points, bands at 17 k-points, cell with vacuum) on 16 vCPUs (Intel Xeon), summing to 87 min.", "HSE06 single point with band energies (22 atoms, 3×3×3 k-mesh, bands at 6 k-points, spin-polarised): 2.3 min on 16 vCPUs (Intel Xeon).", "HSE06 single point, 3 runs (spin-polarised, cell with vacuum): from 12 min (44 atoms, 9 k-points) to 32 min (88 atoms, 6 k-points) on 16 vCPUs, summing to 59 min.", "HSE06 single point (44 atoms, 4 k-points, spin-polarised, cell with vacuum): 30 min on 16 vCPUs (AMD EPYC).", "Together these used 108 vCPU-hours.", "These runs were for 7 cuts of its faces together."]}}